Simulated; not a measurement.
{"formula": "LaFeCo2", "space_group": "R-3m", "property": "electric field gradients and quadrupole couplings", "method": {"name": "r²SCAN", "program": "dft", "known_error": "In our tests on 74 crystals, none a known magnet or with a U, 83 quadrupole couplings lay typically 10% from the measured ones, but small ones can be far off, and in four salts with nearly degenerate d orbitals Fe's Mössbauer splittings were mostly 1.6 to 3 times too large."}, "notes": ["The gradients are for atoms at rest. Vzz is the tensor's principal value of largest size. A coupling is the size of eQVzz/h, for the isotope's tabulated quadrupole moment Q (Stone, IAEA, INDC(NDS)-0833, 2021).", "The gradients are those of the magnetic state, whose order, uneven filling of the orbitals or slight distortion can give a site a gradient or an asymmetry that the structure's symmetry forbids. Where it makes a site's atoms differ, the largest is given. An NQR line leaves out the hyperfine field of that order, which would split it.", "The remaining notes are on the crystal's structure and ground state.", "r²SCAN puts the magnetic metals Cr, Fe and Co too low in energy beside many of their compounds, so one that has been made can seem unstable, most of all where that element is among its competing phases.", "r²SCAN can give a metal moments that are too large, or that the real one lacks, and can choose the wrong order."], "caution": "Some of these results are doubtful; see the notes after them.", "values": {"sites": {"La": {"Vzz_1e21_V_per_m2": -12.8, "asymmetry": 0.0, "isotope": "139La", "quadrupole_coupling_size_MHz": 63.6, "highest_NQR_line_MHz": 13.6}, "Fe": {"Vzz_1e21_V_per_m2": 8.9, "asymmetry": 0.0}, "Co": {"Vzz_1e21_V_per_m2": 6.69, "asymmetry": 0.0, "Vzz_axis": "along c", "isotope": "59Co", "quadrupole_coupling_size_MHz": 68.0, "highest_NQR_line_MHz": 14.6}}}, "structure": {"cell": {"a": 4.107, "c": 15.109}, "sites": [["La", "3a", 0, 0, 0], ["Fe", "3b", 0, 0, 0.5], ["Co", "6c", 0, 0, 0.1862]], "relaxed_in": "r²SCAN", "starting_structure": "a calculated one from the Alexandria database"}, "ground_state": {"method": "r²SCAN", "program": "dft", "energy_above_hull_meV_per_atom": 171, "magnetic_order": "antiferromagnetic"}, "notes_on_the_results": {"notes": ["By Löwdin's projections, Co's d orbitals hold 7.79 electrons, and dxy + dx²−y² − (dxz + dyz)/2 − dz² is −0.07, with z along the axis of Vzz. These counts move charge from anions to cations, so they compare only between sites with like neighbours, and to about 0.03 electron. A positive imbalance makes Vzz more positive, but uneven p orbitals, which aren't counted, often outweigh it.", "At La and Fe, a coarser mesh of k-points may change the gradient by up to a quarter, or by 0.04 × 10²¹ V/m² where it is small."]}, "run_times": {"this_property": ["r²SCAN single point with electric field gradients, 2 runs (8 atoms, spin-polarised): 64 s (1,600 k-points) and 69 s (3,267 k-points) on 16 vCPUs (Intel Xeon).", "r²SCAN single point (8 atoms, 722 k-points, spin-polarised): 28 s on 16 vCPUs (Intel Xeon).", "Together these used 43 vCPU-minutes."]}}